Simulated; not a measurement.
{"formula": "Ca3Zn8In", "space_group": "R3m", "property": "plasma frequency and Fermi velocity", "method": {"name": "r²SCAN", "program": "The DFT code and BoltzTraP2 26.3.1", "known_error": "In our tests on 28 metals, its plasma frequencies missed the measured ones by 13% in the median and were mostly too high, most of all in the magnets Fe and FeSn, at 1.7 and 2.6 times the measured."}, "notes": ["BoltzTraP2 interpolated the bands from 663 irreducible k-points. The sums over the Fermi surface are at 300 K, without spin–orbit coupling. The plasma frequency is Drude's, unscreened. All electrons are taken to have one mean free path λ, which isn't calculated. Correlations that make electrons heavier are left out."], "structure": {"cell": {"a": 5.451, "c": 26.574}, "sites": [["Ca", "3a", 0, 0, 0], ["Ca", "3a", 0, 0, 0.1255], ["Ca", "3a", 0, 0, 0.5042], ["Zn", "3a", 0, 0, 0.3142], ["Zn", "3a", 0, 0, 0.8145], ["Zn", "9b", 0.1651, 0.8349, 0.3972], ["Zn", "9b", 0.166, 0.834, 0.8965], ["In", "3a", 0, 0, 0.6293]], "relaxed_in": "r²SCAN", "starting_structure": "a calculated one from the Alexandria database"}, "values": {"plasma_frequency_eV": 4.36, "rms_fermi_velocity_1e5_m_per_s": 6.23, "resistivity_times_mean_free_path_1e-16_ohm_m2": 17.3, "lowest_plasma_frequency_eV": 4.27, "highest_plasma_frequency_eV": 4.41, "resistivity_times_mean_free_path_along_best_axis_1e-16_ohm_m2": 16.4, "resistivity_times_mean_free_path_along_worst_axis_1e-16_ohm_m2": 19.5}, "ground_state": {"method": "r²SCAN", "program": "dft", "energy_above_hull_meV_per_atom": 91, "magnetic_order": "none"}, "notes_on_the_results": {"notes": ["The plasma frequency is 4.41 eV in the ab plane and 4.27 along c, with a root mean square of 4.36. On their own k-mesh, these sums have 0.36 states per eV and atom at the Fermi level.", "The resistivity times λ is 16.4 × 10⁻¹⁶ Ω m² in the ab plane and 19.5 along c, with a harmonic mean of 17.3."]}, "run_times": {"this_property": ["r²SCAN single point with band energies (12 atoms, 196 k-points, bands at 48 k-points): 26 s on 4 vCPUs (AMD EPYC).", "r²SCAN single point with band energies, 6 runs (12 atoms, 196 k-points): from 20 s (bands at 290 k-points) to 44 s (bands at 663 k-points) on 16 vCPUs (AMD EPYC), summing to 2.9 min.", "BoltzTraP2, band interpolation and Boltzmann transport, 4 runs (12 atoms, 8 bands): from 6 s (48 irreducible k-points) to 11 s (663 irreducible k-points) on 4 vCPUs (AMD EPYC), summing to 32 s.", "Together these used 49 vCPU-minutes."]}}